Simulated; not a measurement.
{"formula": "LiSiBO4", "space_group": "I-4", "property": "Seebeck coefficient against doping and temperature", "of": {"carriers": "electrons"}, "method": {"name": "Boltzmann equation at a constant relaxation time, on HSE06's bands with spin–orbit coupling, as our own script fitted them to its levels and r²SCAN's", "program": "The DFT code and BoltzTraP2 26.3.1", "known_error": "In our only tests with gaps over 1 eV in r²SCAN, on three oxides and TiCoSb, whose gaps reach 2.2 eV, it fell short of all 14 measured coefficients, typically by a third."}, "notes": ["BoltzTraP2 interpolated the bands from 190 k-points that symmetry leaves distinct, and misses further points near the edges by about 1 meV.", "Each mass is that of one parabolic band with as many electrons and the same conductivity or Seebeck coefficient.", "The values without an axis are for grains of all orientations side by side.", "While one sign of carrier conducts, the coefficient depends on how the relaxation time changes with energy, and not on its length. The second set of values has scattering in proportion to the density of states, which in doped crystals missed measurements by more, nearly always falling short, and sometimes had the wrong sign.", "The highest power factor is sought among the dopings of 10¹⁷ to 10²¹ per cm³ that give the coefficient the carriers' own sign, and leave the Fermi level within 0.5 eV of the gap.", "Doping only moves the Fermi level in the static crystal's bands, which is crude at 10²¹ per cm³. Phonon drag and polarons are left out, and whether the crystal can be so doped or so heated isn't calculated.", "The remaining notes are on the crystal's structure and ground state.", "The gap in r²SCAN is typically 20 to 30% too narrow, by our tests."], "caution": "Some of these results are doubtful; see the notes after them.", "values": {"net_doping_per_cm3": [1e+18, 1e+19, 1e+20, 1e+21], "seebeck_coefficient_microvolt_per_K": {"300 K": [-421, -228, -77, null], "600 K": [-511, -315, -137, null], "900 K": [-564, -367, -181, null]}, "seebeck_coefficient_with_scattering_by_density_of_states_microvolt_per_K": {"300 K": [-371, -185, -50, null], "600 K": [-462, -267, -98, null], "900 K": [-514, -317, -136, null]}, "seebeck_coefficient_by_axis_microvolt_per_K": {"a": {"300 K": [-421, -228, -77, null], "600 K": [-511, -315, -137, null], "900 K": [-565, -368, -181, null]}, "c": {"300 K": [-421, -229, -77, null], "600 K": [-510, -314, -136, null], "900 K": [-564, -366, -180, null]}}, "conductivity_over_relaxation_time_1e18_per_ohm_m_s": {"300 K": [0.049, 0.49, 4.7, null], "600 K": [0.047, 0.47, 4.6, null], "900 K": [0.046, 0.46, 4.5, null]}, "conductivity_over_relaxation_time_by_axis_1e18_per_ohm_m_s": {"a": {"300 K": [0.049, 0.49, 4.7, null], "600 K": [0.047, 0.47, 4.6, null], "900 K": [0.046, 0.46, 4.5, null]}, "c": {"300 K": [0.049, 0.49, 4.7, null], "600 K": [0.048, 0.47, 4.6, null], "900 K": [0.046, 0.46, 4.5, null]}}, "fermi_level_above_the_conduction_band_bottom_eV": {"300 K": [-0.06, 0.01, 0.13, null], "600 K": [-0.18, -0.05, 0.11, null], "900 K": [-0.31, -0.13, 0.08, null]}, "conductivity_mass_in_electron_masses": {"300 K": [0.58, 0.58, 0.6, null], "600 K": [0.59, 0.6, 0.61, null], "900 K": [0.61, 0.61, 0.63, null]}, "seebeck_mass_in_electron_masses": {"300 K": [0.57, 0.57, 0.57, null], "600 K": [0.57, 0.57, 0.58, null], "900 K": [0.58, 0.58, 0.58, null]}, "highest_power_factor_over_relaxation_time_1e10_W_per_m_K2_s": {"300 K": 3.1, "600 K": 8.6, "900 K": 16}, "doping_at_that_power_factor_per_cm3": {"300 K": 4e+19, "600 K": 1e+20, "900 K": 2e+20}, "seebeck_coefficient_at_that_power_factor_microvolt_per_K": {"300 K": -130, "600 K": -132, "900 K": -136}, "gap_of_these_bands_eV": 8.58}, "structure": {"cell": {"a": 4.391, "c": 6.829}, "sites": [["Li", "2a", 0, 0, 0], ["Si", "2b", 0, 0, 0.5], ["B", "2c", 0, 0.5, 0.25], ["O", "8g", 0.1552, 0.2719, 0.3719]], "relaxed_in": "r²SCAN", "starting_structure": "a calculated one from the Materials Project"}, "ground_state": {"method": "r²SCAN", "program": "dft", "energy_above_hull_meV_per_atom": 0, "magnetic_order": "none"}, "notes_on_the_results": {"notes": ["The bands are r²SCAN's, corrected by a fit to HSE06's own levels at 62 k-points. Near the edges the fit misses a point that is left out of it by about 1 meV, on average.", "The bands have a gap of 8.58 eV, against a gap of 7.40 eV in r²SCAN with spin–orbit coupling.", "Within 0.3 eV of their bottom, the conduction bands have minima at Γ (one valley).", "A null Seebeck coefficient at one doping is where the Fermi level would lie over 0.5 eV beyond the gap, which wasn't calculated."]}, "run_times": {"this_property": ["r²SCAN+SOC single point with band energies, 2 runs (7 atoms, 128 k-points): 7 s (bands at 87 k-points) and 9 s (bands at 128 k-points) on 16 vCPUs (AMD EPYC).", "r²SCAN+SOC single point with band energies, 2 runs (7 atoms, 128 k-points): 8 s (bands at 15 k-points) and 10 s (bands at 14 k-points) on 4 vCPUs.", "Gaussian-process model of a hybrid's correction to the bands, 3 runs: 2 s each on 4 vCPUs (AMD EPYC), summing to 6 s.", "HSE06+SOC single point with band energies, 2 runs (7 atoms, 75 k-points, light settings): 22 s (bands at 28 k-points) and 23 s (bands at 20 k-points) on 16 vCPUs.", "BoltzTraP2, band interpolation and Boltzmann transport (7 atoms, 12 bands, 190 irreducible k-points): 16 s on 4 vCPUs (AMD EPYC).", "BoltzTraP2, band interpolation and search for valleys (7 atoms, 12 bands, 190 irreducible k-points): 6 s on 4 vCPUs (AMD EPYC).", "Together these used 19 vCPU-minutes."]}}